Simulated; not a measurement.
{"formula": "TiSi2O6", "space_group": "C2/c", "property": "point defect", "of": {"defect": "Nd on Ti's site"}, "method": {"name": "HSE06 supercell at one k-point, with the atoms held where r²SCAN left them after a search in PBEsol, and corrected for its size, with the 4f electrons of Nd held in the core, as many as Nd³⁺ has", "program": "VASP 6.6.1, with our DFT code for the band gap and the permittivities, and pydefect 0.10.1 for the correction", "known_error": "This sort of defect wasn't checked systematically, but donors' levels deeper than 0.1 eV were 0.3 eV from measured ones on average, and anion vacancies' 0.5 eV; any level at which the 4f shell of Nd gains or loses an electron is missing, and so is any charge that needs one; it binds localised holes less deeply than our study in r²SCAN, by up to 2 eV in the widest gaps."}, "notes": ["Charges from +1 to −1 were calculated, in a supercell of 72 atoms whose images lie 9.6 Å apart. There, at one mean-value k-point, away from Γ, VASP relaxed ten defect structures with PBEsol, and then, with r²SCAN, the best at each charge that the defect held. A relaxation stops, often at its first step in the second functional, once it is predicted to gain under 4 meV more in the first or 8 meV in the second, and that gain is counted. One that runs out of steps may have up to 50 meV left. The size correction (after Kumagai and Oba) uses a static permittivity of 7.9 to 10.0 by axis.", "The 4f electrons of Nd are held in the core, so any band edge, level or trapping that they would bring is left out.", "Only the nearest neighbours are listed, so longer bonds may be left out.", "In such a compound of Ti, HSE06's gap may be too wide as well as too narrow, and the levels' depths err with it.", "The remaining notes are on the crystal's structure and ground state.", "In a wide-gap oxide of Ti, V, Nb, Ta, Mo or W, the gap in r²SCAN is typically 0 to 15% below the measured edge of absorption, by our tests."], "caution": "Some of these results are doubtful; see the notes after them.", "structure": {"cell": {"a": 9.615, "b": 8.729, "c": 5.312, "beta": 109.93}, "sites": [["Ti", "4e", 0, 0.1083, 0.25], ["Si", "8f", 0.2017, 0.4164, 0.2499], ["O", "8f", 0.1166, 0.0697, 0.6332], ["O", "8f", 0.1397, 0.2422, 0.2226], ["O", "8f", 0.1419, 0.4931, 0.9574]], "relaxed_in": "r²SCAN", "starting_structure": "a calculated one from the Materials Project"}, "values": {"host_band_gap_eV": 5.21, "stable_charges": [0, -1], "further_charges_may_be_stable": true, "transition_levels": [{"charges": "0/-1", "above_valence_band_eV": 1.11, "below_conduction_band_eV": 4.1}]}, "ground_state": {"method": "r²SCAN", "program": "our DFT code", "energy_above_hull_meV_per_atom": 24, "magnetic_order": "none"}, "notes_on_the_results": {"notes": ["VASP then ran HSE06 on three of the defect's structures and on the perfect cell, with the atoms held. Those are the states that were stable in r²SCAN or might become so, and the hybrid hasn't tested any other charge. The valence-band top is the perfect cell's highest level, moved by r²SCAN's step from its k-point to the true top, and the gap of 5.2 eV is HSE06's by our DFT code.", "As the Fermi level rises through the gap, the defect's charge goes from 0 to −1. (0/−1) lies 1.11 eV above the valence-band top and 4.10 eV below the conduction-band bottom. No positive state was found to be stable in the gap (but no starting structure put a second hole into the first one's distortion).", "Counting from the valence-band top, the study from r²SCAN's energies, in the same gap, has (0/−1) at 1.77 eV. That study's energy at a charge of 0 isn't plain r²SCAN's, whose self-interaction tends to spread a carrier. The trapped hole's energy is taken from its orbital, as calculated in the same structure without that carrier.", "At a charge of −1, it has 6 O at 2.20 to 2.47 Å, where Ti had 6 O at 1.82 to 2.13 Å. At a charge of 0, with one unpaired electron and 76% of the atoms' spin on one O, it has 6 O at 2.16 to 2.46 Å, where Ti had 6 O at 1.82 to 2.13 Å, and 2 O atoms have moved 0.6 to 0.7 Å away from the defect's site.", "At a charge of 0, HSE06 leaves a force of 0.7 eV/Å, net of any in the perfect cell, on an atom, so that state might gain up to some tenths of an eV by relaxing. With self-interaction taken out, the study in r²SCAN traps a hole 1.77 eV from the valence-band top, at a charge of 0. Methods can differ by half an eV or more on such a carrier, even on one structure."]}, "run_times": {"this_property": ["Our DFT code, r²SCAN single point (18 atoms, 48 k-points): 3 s on 16 vCPUs (AMD EPYC).", "Our DFT code, HSE06 single point with band energies (18 atoms, 30 k-points, bands at 3 k-points): 72 s on 16 vCPUs (Intel Xeon).", "Our DFT code, r²SCAN single point with band energies (18 atoms, 96 k-points, bands at 4 k-points): 2 s on one H100 GPU.", "Our DFT code, r²SCAN DFPT Γ-point phonons, permittivity and Born charges with their ground state (18 atoms, 48 k-points, further k-points of its own for the field's response): 4 s on one H100 GPU.", "pydefect, finite-size charge corrections, 16 runs: 2 to 4 s each on 4 vCPUs (AMD EPYC), summing to 43 s.", "Its runs, timed or not, include those on the perfect crystal, and the semilocal search for the defect's structures."]}}